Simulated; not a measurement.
{"series": "HCOOH* + O* → HCOO* + OH* on Ru(10-15)", "what_changes": "the layer that covers the face", "about": "These values are gathered from the members' own records, and the series may have further members that aren't given here. A pair of members is compared in the methods that have both. The methods disagree on it if two put it in opposite orders, each by more than any stated margin, and it's otherwise too close to tell if one is within that margin. Signs are counted likewise. A percentage is null where the mean size is within the margin. Agreement between methods doesn't show that they're right.", "quantities": [{"quantity": "the top above the reactants, in eV", "methods_and_checks": ["Plane-wave PAW DFT. rev-vdW-DF2 made the structures and vibrations, from starts that learned potentials proposed, and r²SCAN+rVV10, optB88-vdW and RPBE are single points on those structures. optB88-vdW is close kin to rev-vdW-DF2, so their agreement shows little. RPBE has no dispersion, so it binds large fragments too weakly, to the slab and to each other. A star marks what is adsorbed. Energies are electronic, with no zero-point energy unless they say so. PET-MAD ran with D3 dispersion. A covered cell keeps its whole layer, and no barrier to getting through that is counted. Against 15 barriers of small molecules on Ru, Rh, Ir and NiAl, derived from measurements (three are those of functionals that match molecular beams, one of them RPBE), the mean absolute error was 0.41 eV (46% of the mean size) in rev-vdW-DF2, 0.50 (55%) in r²SCAN+rVV10, 0.35 (39%) in optB88-vdW and 0.16 (18%) in RPBE. On average rev-vdW-DF2 put the 7 from the gas 0.56 eV (77%) too low, the 5 splittings on the surface 0.29 eV (31%) too low and the 3 recombinations 0.28 eV (22%) too high. In rev-vdW-DF2, 29 differences between them of over 0.2 eV (0.87 on average) were 58% off, and 86% had the right sign. So rev-vdW-DF2 missed our pass mark (0.2 eV and 25%, with differences under 50% off and 85% right in sign). RPBE met it. Trends between faces are barely tested. No measured case had a halogen, a precursor or a large ligand, or was on Mo or a silicide. That check is of clean faces. Among spectators only two values were checked, water's binding among O on Ru and CO's barrier to burning among O on Rh (with 0.44 of a layer, against the measured 0.5), and the mean absolute error was 0.18 eV (20% of the mean size) in rev-vdW-DF2, 0.33 (37%) in r²SCAN+rVV10, 0.18 (21%) in optB88-vdW and 0.27 (30%) in RPBE. These are too few for a pass."], "members": [{"member": "none", "rev-vdW-DF2": 0.4, "r²SCAN+rVV10": 0.47, "optB88-vdW": 0.36, "RPBE": 0.4}, {"member": "O*, 12 in the cell, or 8.9 a nm²", "note": "Its own record lists doubts. ", "rev-vdW-DF2": -0.05, "r²SCAN+rVV10": 0.0, "optB88-vdW": -0.04, "RPBE": 0.03}], "agreement": {"margin": 0.05, "all methods but RPBE": {"on_each_member's_sign": {"agree": 1, "disagree": 0, "too_close_to_tell": 1}, "on_each_pair's_order": {"agree": 1, "disagree": 0}}, "all methods": {"on_each_member's_sign": {"agree": 1, "disagree": 0, "too_close_to_tell": 1}, "on_each_pair's_order": {"agree": 1, "disagree": 0}}, "r²SCAN+rVV10 against rev-vdW-DF2": {"on_each_member's_sign": {"agree": 1, "disagree": 0, "too_close_to_tell": 1}, "on_each_pair's_order": {"agree": 1, "disagree": 0}, "mean_difference": 0.06, "mean_absolute_difference_as_percent_of_the_mean_size": 26.7, "mean_absolute_difference_in_changes_between_members_as_percent_of_their_mean_size": 4.4}, "optB88-vdW against rev-vdW-DF2": {"on_each_member's_sign": {"agree": 1, "disagree": 0, "too_close_to_tell": 1}, "on_each_pair's_order": {"agree": 1, "disagree": 0}, "mean_difference": -0.015, "mean_absolute_difference_as_percent_of_the_mean_size": 11.1, "mean_absolute_difference_in_changes_between_members_as_percent_of_their_mean_size": 11.1}, "RPBE against rev-vdW-DF2": {"on_each_member's_sign": {"agree": 1, "disagree": 0, "too_close_to_tell": 1}, "on_each_pair's_order": {"agree": 1, "disagree": 0}, "mean_difference": 0.04, "mean_absolute_difference_as_percent_of_the_mean_size": 17.8, "mean_absolute_difference_in_changes_between_members_as_percent_of_their_mean_size": 17.8}}}]}